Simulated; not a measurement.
{"formula": "MgHfCo4", "space_group": "F-43m", "property": "Bader charges", "method": {"name": "r²SCAN, with Bader's analysis of the density", "program": "our DFT code", "known_error": "In our tests on over 100 crystals, our DFT code's and VASP's mean charges of an element differed by 0.01 e in the median, and by about 0.3 e at most, in perchlorates, where our DFT code's match a calculation with all the electrons."}, "notes": ["A Bader charge is not an oxidation state: in a salt it's usually smaller, and in an alloy it also counts how the atoms share the space.", "Our own script averages the atoms' charges, and gives any maximum of the density on a bond between two like atoms of a non-metal or metalloid to those atoms.", "Electrons between the atoms, as in an electride, count as an atom's unless the density has a maximum there.", "The values leave out spin–orbit coupling.", "The remaining notes are on the crystal's structure and ground state.", "r²SCAN puts the magnetic metals Cr, Fe and Co too low in energy beside many of their compounds, so one that has been made can seem unstable, most of all where that element is among its competing phases.", "r²SCAN can give a metal moments that are too large, or that the real one lacks, and can choose the wrong order."], "structure": {"cell": {"a": 6.836}, "sites": [["Mg", "4a", 0, 0, 0], ["Hf", "4c", 0.25, 0.25, 0.25], ["Co", "16e", 0.6245, 0.6245, 0.6245]], "relaxed_in": "r²SCAN", "starting_structure": "a calculated one from the Open Quantum Materials Database"}, "values": {"mean_charges_e": {"Mg": 1.57, "Hf": 1.4, "Co": -0.74}, "mean_basin_volumes_Å3": {"Mg": 5.3, "Hf": 14.5, "Co": 15.0}}, "ground_state": {"method": "r²SCAN", "program": "our DFT code", "energy_above_hull_meV_per_atom": 10, "magnetic_order": "ferromagnetic"}, "run_times": {"this_property": ["Our DFT code, r²SCAN single point with Bader charges (6 atoms, 10×10×10 k-mesh, spin-polarised): 52 s on 4 vCPUs (AMD EPYC)."]}}